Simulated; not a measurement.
{"formula": "BN", "space_group": "P6_3/mmc", "property": "point defect", "of": {"defect": "W on B's site"}, "method": {"name": "DD-RSH-CAM supercell at one k-point, with the atoms relaxed from where r²SCAN+rVV10 left them after a search in PBEsol, and corrected for its size, with r²SCAN+rVV10's changes of energy in a larger supercell of 200 atoms", "program": "VASP 6.6.1, with our DFT code for the band gap and the permittivities, and pydefect 0.10.1 for the correction", "known_error": "Only four levels of V to Ni in semiconductors were checked, which were 0.5 eV from measured ones on average and up to 1.2; those tests had no larger supercell, no relaxation in the hybrid and no 4d or 5d guest. This method failed a later check on impurities of many sorts, though it would have passed without the cases in Ge. It missed 6 of 24 measured levels, and we allowed at most a fifth. With each missed one put at a band edge, it was off by 19% of the gap on average, and a guess of mid-gap by 28%. That leaves out 82 more, which it hadn't settled or hadn't been run for. Of the 17 in hosts other than Ge it missed 3, and was off by 14%, against that guess's 25%."}, "notes": ["Charges from +3 to −3 were calculated, in a supercell of 96 atoms whose images lie 9.9 Å apart. There, at one mean-value k-point, away from Γ, VASP relaxed 21 defect structures with PBEsol, and then, with r²SCAN+rVV10, the best at each charge that the defect held. A relaxation stops, often at its first step in the second functional, once it is predicted to gain under 4 meV more in the first or 8 meV in the second, and that gain is counted. One that runs out of steps may have up to 50 meV left. The size correction (after Kumagai and Oba) uses a static permittivity of 3.2 to 6.3 by axis.", "Each charge's spin was chosen at a k-point that splits degenerate levels, and in PBEsol unless another came close there, so a higher one may be the true one. Only the nearest neighbours are listed, so longer bonds may be left out.", "Spin–orbit coupling is left out, though it is strong in the 5d shell of W, so any level or spin that involves that shell is less sure.", "The remaining notes are on the crystal's structure and ground state.", "The gap in r²SCAN+rVV10 is typically 20 to 30% too narrow, by our tests."], "caution": "Some of these results are doubtful; see the notes after them.", "values": {"host_band_gap_eV": 6.74, "stable_charges": [3, 2, 1, 0, -1, -2], "transition_levels": [{"charges": "+3/+2", "above_valence_band_eV": 0.01, "below_conduction_band_eV": 6.73}, {"charges": "+2/+1", "above_valence_band_eV": 1.33, "below_conduction_band_eV": 5.41}, {"charges": "+1/0", "above_valence_band_eV": 3.83, "below_conduction_band_eV": 2.91}, {"charges": "0/-1", "above_valence_band_eV": 4.55, "below_conduction_band_eV": 2.19}, {"charges": "-1/-2", "above_valence_band_eV": 6.15, "below_conduction_band_eV": 0.59}], "capture_of_a_carrier": {"charge_before": 0, "captures": "hole", "zero_phonon_line_eV": 3.83, "relaxation_energy_eV": 0.83, "mean_phonon_energy_meV": 101, "huang_rhys_factor": 8.2, "classical_barrier_to_nonradiative_capture_eV": 2.72, "emission_peak_if_radiative_eV": 3.0, "emission_width_at_300_K_eV": 0.69}}, "structure": {"cell": {"a": 2.501, "c": 6.526}, "sites": [["B", "2c", "1/3", "2/3", 0.25], ["N", "2d", "1/3", "2/3", 0.75]], "relaxed_in": "r²SCAN+rVV10", "starting_structure": "a measured one from the Crystallography Open Database"}, "ground_state": {"method": "r²SCAN+rVV10", "program": "our DFT code", "energy_above_hull_meV_per_atom": 0, "magnetic_order": "none"}, "notes_on_the_results": {"notes": ["VASP then relaxed the perfect cell and seven of the defect's structures in DD-RSH-CAM, on the same lattice but without dispersion forces. The perfect cell's atoms hardly moved. The valence-band top is the perfect cell's highest level, moved by r²SCAN's step from its k-point to the true top, and the gap of 6.7 eV is DD-RSH-CAM's by our DFT code. DD-RSH-CAM's share of exact exchange falls from 100% at short range to 26% at long range, which is the inverse of the crystal's electronic permittivity, and is half way between at 0.3 Å.", "With r²SCAN+rVV10, VASP also relaxed the states that are stable or nearly so in a larger supercell, of 200 atoms whose images lie 12.5 Å apart, and corrected them likewise. That changed their energies by −0.09 eV at +3, −0.04 eV at +2, −0.03 eV at +1, −0.02 eV at 0, −0.05 eV at −1 and −0.13 eV at −2. DD-RSH-CAM wasn't run in that cell, and its energies at those charges are given the same changes.", "As the Fermi level rises through the gap, the defect's charge goes from +3 to +2, then +1, then 0, then −1, then −2. (+3/+2) lies 0.01 eV above the valence-band top and 6.73 eV below the conduction-band bottom. (+2/+1) lies 1.33 eV above the valence-band top and 5.41 eV below the conduction-band bottom. (+1/0) lies 3.83 eV above the valence-band top and 2.91 eV below the conduction-band bottom. (0/−1) lies 4.55 eV above the valence-band top and 2.19 eV below the conduction-band bottom. (−1/−2) lies 6.15 eV above the valence-band top and 0.59 eV below the conduction-band bottom.", "Counting from the valence-band top, the study from r²SCAN+rVV10's energies, in HSE06's gap of 5.5 eV, has (+2/+1) at 1.02 eV; (+1/0) at 3.05 eV; (0/−1) at 3.76 eV; (−1/−2) at 5.42 eV. That puts (+2/+1) 4.50 eV, (+1/0) 2.47 eV, (0/−1) 1.76 eV and (−1/−2) 0.10 eV below HSE06's conduction-band bottom.", "At a charge of +3, it has 4 N at 1.78 to 2.11 Å, where B had 3 N at 1.44 Å, and lies 1.0 Å off the site. At a charge of +2, with one unpaired electron and 83% of the atoms' spin on one W, it has 4 N at 1.84 to 2.14 Å, where B had 3 N at 1.44 Å, and lies 1.1 Å off the site. At a charge of +1, with two unpaired electrons and 90% of the atoms' spin on one W, it has 4 N at 1.89 to 2.20 Å, where B had 3 N at 1.44 Å, and lies 1.2 Å off the site. At a charge of 0, with one unpaired electron and 83% of the atoms' spin on one W, it has 4 N at 1.91 to 2.18 Å, where B had 3 N at 1.44 Å, and lies 1.3 Å off the site. At a charge of −1, it has 4 N at 1.96 to 2.17 Å and 3 B at 2.36 Å, where B had 3 N at 1.44 Å, and lies 1.4 Å off the site.", "The defect's own relaxation in DD-RSH-CAM gained 0.08 eV at +3, 0.06 eV at +2, 0.06 eV at +1, 0.08 eV at 0, 0.04 eV at −1, 0.10 eV at −2 and 0.04 eV at −3.", "At a charge of 0 the defect can capture a hole from the valence-band top, which frees 3.83 eV. The atoms then move, by 2.4 amu^½ Å in mass-weighted distance, and give 0.83 eV to phonons, so the emission peaks at 3.00 eV. Of that relaxation, 0.13 eV is the correction for the cell's size, mostly for the ions' polarisation beyond it. The motion and its forces are only those within the cell. By the forces that set off that motion, the phonons' mean energy is 101 meV, and so the Huang–Rhys factor is 8.2. That makes the band 0.68 eV wide at half its height in the cold, and 0.69 eV at 300 K. The two states' parabolas cross 2.7 eV up, which is the classical barrier to capture without light. Any error in DD-RSH-CAM's gap passes into these energies. Stiff modes rule the phonons' mean energy, so the Huang–Rhys factor is a lower bound. This isn't the light of a transition within W's own d or f shells, which wasn't calculated. This hybrid's light wasn't checked against measurement.", "At a charge of −3 at least one starting structure didn't settle, or rearranged the whole cell, and is left out. Where W has a partly filled d or f shell, its levels are less sure, since its starting structures and spins come from semilocal functionals, and a hybrid too can misplace such a shell. That near the valence-band top, and at so high a charge, (+3/+2) may not lie in the gap at all, given the error of the correction for the cell's size.", "The functionals r²SCAN+rVV10, HSE06 and DD-RSH-CAM agree that this defect can turn positive (a donor level) or negative (an acceptor level), but not on its charges: in r²SCAN+rVV10 and HSE06 it is stable at a charge of +2, +1, 0, −1 and −2; in DD-RSH-CAM at +3, +2, +1, 0, −1 and −2. A level counts here however deep it is, and needn't dope the crystal. Of the levels that can be compared, (−1/−2) differs most: r²SCAN+rVV10, HSE06 and DD-RSH-CAM put it 98%, 99% and 91% of the way up their gaps, and differ by 8% of the gap. These results aren't independent: each hybrid starts from r²SCAN+rVV10's structures and spins and tries no other charge, and r²SCAN+rVV10 takes HSE06's band edges.", "Across a series of dopants on B's site in this crystal, r²SCAN+rVV10, HSE06 and DD-RSH-CAM mostly agree on the trend of the levels that all three give as values. Among 12 dopants, 66 pairs of those levels have the same charges and lie at least 5% of the gap apart in some functional, and all three put 54 of these pairs in the same order. That leaves out any level that one of them doesn't settle, on which they may agree less. On whether a dopant can turn positive, negative, both or neither anywhere in the gap, they agree for 9 of the 9 whose stable charges all three give."]}, "run_times": {"this_property": ["Our DFT code, r²SCAN DFPT permittivity and Born charges with their ground state (4 atoms, 324 k-points, further k-points of its own for the field's response): 16 s on 4 vCPUs (Intel Xeon).", "Our DFT code, RPA@r²SCAN dielectric matrix at one q-point with its ground state (4 atoms, 18 k-points, 317 empty bands, 150 eV screening cutoff): 2 s on 4 vCPUs (AMD EPYC).", "Our DFT code, DD-RSH-CAM single point (4 atoms, 192 k-points): 3 s on 16 vCPUs (AMD EPYC).", "Our DFT code, DD-RSH-CAM's screened stand-in single point with band energies (4 atoms, 192 k-points, bands at 6 k-points): 11 s on 16 vCPUs (AMD EPYC).", "Our DFT code, r²SCAN single point, 2 runs (4 atoms): 3 s (324 k-points) and 7 s (1,350 k-points) on 4 vCPUs.", "Our DFT code, r²SCAN single point with band energies, 4 runs (4 atoms): from 2 s (720 k-points, bands at 4 k-points) to 4 s (324 k-points, bands at 140 k-points) on 4 vCPUs, summing to 12 s.", "Our DFT code, HSE06 single point with band energies (4 atoms, 192 k-points, bands at 6 k-points): 12 s on 16 vCPUs (AMD EPYC).", "Our DFT code, r²SCAN DFPT Γ-point phonons, permittivity and Born charges with their ground state (4 atoms, 324 k-points, further k-points of its own for the field's response): 8 s on 4 vCPUs (Intel Xeon 6975P-C).", "pydefect, finite-size charge corrections, 37 runs: 2 to 4 s each on 4 vCPUs (AMD EPYC), summing to 86 s.", "Its runs, timed or not, include those on the perfect crystal, and the semilocal search for the defect's structures."]}}